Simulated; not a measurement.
{"formula": "CsZnNpTe3", "space_group": "Cmcm", "property": "electric field gradients and quadrupole couplings", "method": {"name": "r²SCAN+rVV10", "program": "dft", "known_error": "In our tests on 74 crystals, none a known magnet or with a U, 83 quadrupole couplings lay typically 10% from the measured ones, but small ones can be far off, and in four salts with nearly degenerate d orbitals Fe's Mössbauer splittings were mostly 1.6 to 3 times too large."}, "notes": ["The gradients are for atoms at rest. Vzz is the tensor's principal value of largest size. A coupling is the size of eQVzz/h, for the isotope's tabulated quadrupole moment Q (Stone, IAEA, INDC(NDS)-0833, 2021). A site's number counts its element's sites in the structure's order.", "Spin–orbit coupling is left out, which can move the gradients at and beside Np and Te. In our tests it moved some heavy elements' by next to nothing, and Bi's in Bi₂Se₃ by over half.", "The gradients are those of the magnetic state, whose order, uneven filling of the orbitals or slight distortion can give a site a gradient or an asymmetry that the structure's symmetry forbids. Where it makes a site's atoms differ, the largest is given. An NQR line leaves out the hyperfine field of that order, which would split it.", "The remaining notes are on the crystal's structure and ground state.", "A partly filled 5f shell has several states in r²SCAN, and a calculation can end in one that is up to 0.1 eV per atom above the lowest, with another gap and another ranking of the magnetic orders.", "The ground state's moments on neptunium are the spins alone, without the orbital moments that spin–orbit coupling brings. The real moments on neptunium, and their order, may be quite different, or they may vanish.", "The ground state's two gaps alone don't show whether spin–orbit coupling has inverted the bands.", "With moments on an open 5f shell, the gap in r²SCAN+rVV10 was typically one to two thirds of HSE06's in our tests, both without spin–orbit coupling, which may narrow them.", "With spin–orbit coupling a gap in r²SCAN+rVV10 is usually too narrow, unless the bands are inverted, so it needn't be nearer the real one than the gap without.", "r²SCAN+rVV10 can choose the wrong magnetic order, or give one to a crystal that really has none."], "caution": "The crystal's structure or ground state is in some doubt; see the notes after the results.", "values": {"sites": {"Cs": {"Vzz_1e21_V_per_m2": 2.54, "asymmetry": 0.59, "isotope": "133Cs", "quadrupole_coupling_size_MHz": 0.211, "highest_NQR_line_MHz": 0.044}, "Zn": {"Vzz_1e21_V_per_m2": -3.19, "asymmetry": 0.44, "Vzz_axis": "along c", "isotope": "67Zn", "quadrupole_coupling_size_MHz": 9.4, "highest_NQR_line_MHz": 2.72}, "Np": {"Vzz_1e21_V_per_m2": null}, "Te1": {"Vzz_1e21_V_per_m2": 20.8, "asymmetry": 0.79}, "Te2": {"Vzz_1e21_V_per_m2": 25.6, "asymmetry": 0.12}}}, "structure": {"cell": {"a": 4.477, "b": 16.66, "c": 11.892}, "sites": [["Cs", "4c", 0, 0.2571, 0.25], ["Zn", "4c", 0, 0.541, 0.25], ["Np", "4a", 0, 0, 0], ["Te", "4c", 0, 0.9418, 0.25], ["Te", "8f", 0, 0.3744, 0.5626]], "relaxed_in": "r²SCAN+rVV10", "starting_structure": "a calculated one from the Alexandria database"}, "ground_state": {"method": "r²SCAN+rVV10", "program": "dft", "energy_above_hull_meV_per_atom": 0, "magnetic_order": "ferromagnetic", "kind_of_order_is_decided_in_this_method": false}, "notes_on_the_results": {"notes": ["In 10²¹ V/m², Vzz comes out as +8.28 (asymmetry 0.32) at Np. That isn't given as a value, since the f shell may be partly filled, and this calculation can't be relied on for which of its orbitals are filled.", "The remaining notes are on the crystal's structure and ground state.", "The magnetic order is undecided, since the lowest states are too close to rank with confidence."]}, "run_times": {"this_property": ["r²SCAN+rVV10 single point with electric field gradients (12 atoms, 120 k-points, spin-polarised): 83 s on 16 vCPUs (Intel Xeon)."]}}